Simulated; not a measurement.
{"formula": "Mn3FeN", "space_group": "Pm-3m", "property": "orbital make-up of the electronic states", "method": {"name": "r²SCAN, with Löwdin's projections of the states", "program": "our DFT code", "known_error": "In our tests on 61 crystals, our DFT code and VASP agreed within 0.05 eV on a centre and 1 point on a share nine times in ten, but another choice of orbitals often changes a share by 10 to 60% of itself, and typically moves a centre by 0.1 eV, or by 0.3 for an early metal's d and 0.7 for a metal's p."}, "notes": ["Our DFT code projects the states on free atoms' orbitals, made orthogonal by Löwdin's method, and our own script averages over energy, so counts and shares are approximate.", "A shell's centre is the mean energy of the middle 80% of its filled states, over all its element's atoms, and its marks are the means around their 10% and 90% points. Its count includes its share of the bonds, so a formally empty shell has one too.", "What a shell has below the lowest energy that is counted, as in the 2s bands of N, O and F, is left out, so its count can be short.", "Energies are from the Fermi level, and states are counted down to −12 eV. A shell may have gaps between its marks, so its centre is a mean and needn't be a level. Weight in a distant band can pull a mark far out, and the centre too.", "Densities of states are of both spins, and are converged to about 5%, except beside narrow peaks and in dips. Those at the Fermi level are averaged over about 0.1 eV, so beside a steep edge they take in its tail.", "The rest of the states lies in shells that aren't named, such as most elements' outer s, or in no orbital, as between the atoms. Most metals' empty p shells aren't projected on, so their neighbours' counts and shares take in part of that weight.", "The remaining notes are on the crystal's structure and ground state.", "A non-collinear magnetic order, of which none was calculated, may be lower.", "r²SCAN can give a metal moments that are too large, or that the real one lacks, and can choose the wrong order.", "r²SCAN's large moments on Mn made several metals' volumes over 5% too large in our tests.", "r²SCAN puts the magnetic metals Cr, Fe and Co too low in energy beside many of their compounds, so this crystal's energy above the hull may be too high."], "caution": "The crystal's structure or ground state is in some doubt; see the notes after the results.", "structure": {"cell": {"a": 3.914}, "sites": [["Mn", "3c", 0, 0.5, 0.5], ["Fe", "1a", 0, 0, 0], ["N", "1b", 0.5, 0.5, 0.5]], "relaxed_in": "r²SCAN", "starting_structure": "a calculated one from the Alexandria database"}, "values": {"filled_shells": {"Mn 3d": {"electrons_per_atom": 5.6, "centre_eV": -2.83, "lower_mark_eV": -5.5, "upper_mark_eV": -1.0}, "Fe 3d": {"electrons_per_atom": 6.7, "centre_eV": -2.76, "lower_mark_eV": -4.3, "upper_mark_eV": -0.7}, "N 2p": {"electrons_per_atom": 4.4, "centre_eV": -6.39, "lower_mark_eV": -7.9, "upper_mark_eV": -2.9}}, "states_at_the_fermi_level_per_eV_per_atom": 0.34, "mean_states_per_eV_per_atom_in_ranges_from_the_fermi_level": {"−1.5 to 0 eV": 0.77, "−0.3 to 0 eV": 0.33, "0 to 0.3 eV": 0.51, "0 to 1.5 eV": 0.75}, "shares_at_the_fermi_level_percent": {"Mn 3d": 44, "Fe 3d": 36, "N 2p": 4, "the rest": 16}, "states_at_the_fermi_level_per_eV_per_atom_of_its_element": {"Mn 3d": 0.25, "Fe 3d": 0.62, "N 2p": 0.064}}, "ground_state": {"method": "r²SCAN", "program": "our DFT code", "energy_above_hull_meV_per_atom": 50, "magnetic_order": "antiferromagnetic"}, "notes_on_the_results": {"notes": ["Within 1.5 eV of the Fermi level the density of states, per eV and atom and averaged over about 0.1 eV, is highest (1.41) at −1.10 eV. Within 1.5 eV of the Fermi level it is lowest (0.29) at −0.75 eV.", "The remaining notes are on the crystal's structure and ground state.", "In its magnetic order, a distortion strains the crystal by up to 0.7% and shifts atoms by up to 0.03 Å, which is averaged out in the structure that is given."]}, "run_times": {"this_property": ["Our DFT code, r²SCAN single point with density of states (10 atoms, 405 k-points, 2,601-point k-mesh for the density of states, spin-polarised): 48 s on 16 vCPUs (Intel Xeon)."]}}